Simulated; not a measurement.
{"material": "amorphous SiO₂/largely crystalline HfO₂ with an oxide layer of 75% Nd and 25% Mo", "family": "dipole layers between amorphous silica and largely crystalline hafnia", "design": {"dopant": "Nd", "codopant": "Mo", "share": 25}, "added_cations_1e14_per_cm2": {"Mo": 1.81, "Nd": 5.44}, "method": "Learned potentials made this structure. NEP89 quenched the two films, and PET-MAD relaxed them, and then, with every mass set to 25 u, melted the middle of the stack at 5000 K, held it at 3200 K for 4.5 ps, cooled it to 1400 K in 9 ps and then to 100 K, and relaxed it. r²SCAN in our DFT code at 500 eV (PAW, Γ point, dipole correction) then relaxed it for up to 12 steps, towards 0.12 eV/Å. Atoms tagged 0 stayed where the potentials put them, and those tagged 2 moved as one body. The undoped stacks' and crystalline oxides' values were calculated beforehand in our DFT code, with the same PAW files. A threshold shift is the vacuum step of a blank, which is the same stack with a layer of HfO₂, less this stack's. The learned potential is poor for open 4f shells, so it melted La in place of Nd, and only the DFT relaxation tells the two apart. There Nd is trivalent, with its 4f electrons held in the core, so their levels are left out of the gap.", "check_against_measurements": "This method missed its check: for six elements, differences between mean shifts were 0.32 V off, where 0.25 was allowed and predicting no change gives 0.44. That supports a large change's direction, and not its size. The other quantities are unchecked. No measured shift was compared for Mo. No measured shift was compared for Nd.", "limits": "There is no silicon channel, gate metal or fixed charge, and the layer was put at the interface by hand. The potentials have no explicit long-range electrostatics. PET-MAD's energies favour large dipoles more than r²SCAN's do, so it probably exaggerates differences between layers. The slab's free faces can set its gap. The melt's height is fixed by an assumed volume for each oxide, which the added thickness mostly repeats.", "note": "This is one small glass. Its step scatters from glass to glass by 0.6 to 1.2 V, depending on the layer, so only the mean of many is a prediction. A state's shares are as our DFT code divides it among the atoms, and another division would give other shares.", "caution": "Some of these results are doubtful; see the notes after them.", "zero_of_the_shifts": "The blank only adds HfO₂ to HfO₂, which should shift nothing, yet its vacuum step lies 0.26 ± 0.05 V from that of the stack with no layer, for an unknown cause. So the zero of these shifts is unsure by about that much, and those from the blank were mostly more negative than the measured ones.", "threshold_shift_of_all_cells_V": {"mean": -0.444, "standard_error": 0.076, "cells": 126, "mean_from_the_stack_with_no_layer": -0.181}, "r2SCAN": {"vacuum_step_hafnia_less_silica_eV": -1.866, "slab_gap_eV": 2.252, "highest_filled_state_shares": {"Si": 0.02, "O": 0.95, "Hf": 0.0, "Nd": 0.02, "Mo": 0.01}, "lowest_empty_state_shares": {"Si": 0.0, "O": 0.38, "Hf": 0.03, "Nd": 0.02, "Mo": 0.56}, "threshold_shift_V": 0.599, "largest_force_left_eV_per_angstrom": 0.578, "dopants": {"Mo": {"effective_coordination_number": 4.87, "oxygen_bond_angstrom": 1.858, "share_of_its_oxygens_on_Si": 0.09, "share_of_its_oxygens_on_Hf": 0.45}, "Nd": {"effective_coordination_number": 5.68, "oxygen_bond_angstrom": 2.405, "share_of_its_oxygens_on_Si": 0.41, "share_of_its_oxygens_on_Hf": 0.44}}, "Si_O_Si_bridges": 42, "oxygens_on_one_Si": 12, "O_O_bonds": 0}, "structure_from_the_learned_potentials": {"cell_angstrom": [10.5, 10.5, 30.0], "elements": "Si O Si O O O O O O Si O O Si O O O Si O O O Si O O O Si O O O O O Si O Si Si Si Si Si Si O O O O O Si Si O O O Si O O Si O Si Si O O Si O Si O O O O Si O O O O O Si O O O O Hf O O O O Hf O O Hf O Hf Hf O O O O O Hf O Hf O Hf O Hf Hf Hf O Hf O Hf O Hf O Hf O O Hf O O Hf O Hf O O O O O O Hf Hf Hf Hf O O O O Hf O O O O O O O O O Hf O O Nd O O O O Nd O Nd Nd Mo Mo O Nd O O O O O O O O Nd O", "tags": "11010110011110111000000011111010111100011100100100101001100110111001000112222112122212121111211211121212221122211211221112111221122222221111221211111111111111111111111", "positions_angstrom": [[9.034, 3.602, 14.271], [5.998, 2.081, 12.401], [9.562, 9.841, 6.615], [10.013, 4.436, 11.203], [8.583, 8.67, 6.006], [8.462, 10.354, 16.431], [1.107, 2.263, 12.087], [3.155, 3.699, 8.17], [9.185, 4.072, 5.91], [3.546, 5.434, 11.601], [2.251, 0.324, 10.215], [0.326, 9.383, 12.252], [7.664, 7.714, 9.824], [2.905, 9.26, 7.902], [3.754, 8.629, 10.214], [2.049, 4.838, 11.978], [2.481, 9.337, 9.517], [1.441, 1.63, 7.605], [7.373, 2.01, 6.089], [2.531, 6.176, 7.62], [7.741, 3.559, 6.541], [5.068, 5.57, 7.899], [2.299, 7.861, 5.679], [6.284, 1.317, 8.361], [2.38, 1.246, 11.551], [1.358, 3.175, 9.894], [8.88, 8.702, 10.354], [4.671, 4.389, 12.164], [5.045, 9.264, 12.473], [8.574, 0.166, 7.631], [4.815, 8.178, 11.352], [7.752, 3.458, 8.196], [5.113, 5.982, 17.548], [6.959, 2.502, 9.283], [5.029, 2.971, 11.45], [7.625, 1.814, 12.191], [7.122, 0.737, 7.104], [2.515, 6.272, 6.002], [0.587, 4.054, 7.625], [2.592, 0.473, 12.941], [3.649, 2.197, 11.239], [3.522, 5.558, 10.008], [2.121, 0.061, 5.701], [1.067, 1.28, 6.036], [9.166, 5.826, 11.361], [4.037, 5.784, 5.525], [10.129, 0.573, 5.702], [1.069, 8.574, 9.818], [3.575, 5.255, 8.454], [0.416, 9.106, 7.126], [7.738, 4.125, 15.144], [7.108, 8.424, 6.705], [8.229, 6.029, 12.653], [5.492, 5.781, 6.339], [1.964, 9.177, 6.576], [7.833, 1.888, 10.544], [4.098, 6.863, 12.126], [1.657, 3.068, 8.342], [7.347, 8.009, 8.265], [0.963, 3.75, 11.346], [8.306, 6.209, 10.029], [6.373, 9.893, 6.546], [2.519, 9.883, 15.583], [0.444, 5.759, 16.544], [10.408, 8.524, 10.977], [0.985, 2.749, 5.327], [1.237, 5.369, 5.454], [5.749, 3.292, 10.033], [6.233, 7.219, 6.073], [6.572, 4.59, 6.013], [0.334, 4.105, 6.024], [6.257, 7.783, 10.655], [2.303, 7.18, 15.009], [2.307, 8.132, 22.852], [0.544, 3.199, 24.667], [4.056, 7.019, 23.139], [5.802, 5.612, 22.653], [8.065, 0.463, 12.977], [0.558, 9.238, 21.334], [7.56, 0.392, 24.604], [4.82, 8.346, 19.121], [4.052, 3.203, 24.666], [0.551, 0.39, 24.61], [4.05, 1.768, 23.141], [0.273, 8.593, 16.468], [0.556, 7.016, 23.146], [9.336, 1.934, 20.248], [7.548, 3.202, 24.663], [2.158, 4.841, 19.664], [9.139, 5.846, 18.527], [0.82, 1.667, 20.964], [1.269, 7.308, 18.358], [9.299, 4.352, 24.24], [5.238, 4.675, 18.514], [5.454, 4.94, 20.534], [2.295, 0.356, 22.655], [9.348, 8.632, 20.626], [6.012, 9.65, 19.915], [2.757, 0.714, 17.218], [2.298, 4.351, 24.241], [2.015, 10.262, 20.616], [5.8, 2.883, 22.845], [2.108, 6.737, 20.015], [4.049, 5.643, 24.607], [0.546, 1.765, 23.138], [4.062, 8.451, 24.667], [9.057, 5.382, 20.532], [10.131, 3.775, 20.018], [5.801, 4.353, 24.235], [7.556, 8.452, 24.665], [5.807, 8.136, 22.844], [2.351, 8.089, 16.691], [7.936, 7.175, 20.997], [9.299, 5.612, 22.66], [2.402, 3.025, 20.259], [1.372, 10.318, 18.708], [9.309, 9.604, 24.236], [9.31, 8.133, 22.852], [3.677, 1.118, 20.709], [7.361, 4.442, 20.57], [0.247, 6.788, 20.907], [0.561, 8.448, 24.673], [3.86, 9.475, 17.707], [5.718, 1.024, 20.287], [10.008, 10.32, 17.816], [7.552, 1.768, 23.134], [5.809, 9.601, 24.236], [5.796, 1.752, 18.529], [9.804, 2.386, 15.035], [5.804, 0.359, 22.653], [7.547, 5.644, 24.612], [7.556, 7.019, 23.14], [4.053, 0.392, 24.609], [2.297, 2.88, 22.855], [9.305, 0.358, 22.649], [2.292, 5.607, 22.657], [0.824, 1.023, 16.547], [6.512, 8.812, 14.859], [4.327, 6.651, 20.63], [6.112, 7.128, 18.151], [0.55, 5.64, 24.617], [2.308, 9.601, 24.241], [7.487, 1.746, 21.02], [9.298, 2.886, 22.847], [0.274, 3.287, 17.124], [8.665, 6.98, 15.965], [9.406, 1.862, 18.243], [8.45, 3.032, 12.844], [2.289, 2.412, 18.389], [4.456, 10.454, 14.268], [3.689, 6.791, 17.768], [5.934, 2.851, 16.605], [0.281, 6.951, 14.073], [9.852, 6.959, 17.293], [7.745, 10.078, 14.794], [3.981, 1.734, 16.031], [6.885, 6.236, 14.469], [10.147, 4.769, 14.097], [6.556, 1.012, 15.025], [3.061, 8.645, 20.17], [9.194, 9.123, 14.282], [9.188, 10.452, 19.767], [9.424, 8.383, 18.593], [10.39, 6.94, 11.53], [5.394, 5.416, 16.066], [0.515, 0.381, 14.133], [4.24, 3.497, 20.934]]}, "structure_after_r2SCAN": {"cell_angstrom": [10.5, 10.5, 30.0], "elements": "Si O Si O O O O O O Si O O Si O O O Si O O O Si O O O Si O O O O O Si O Si Si Si Si Si Si O O O O O Si Si O O O Si O O Si O Si Si O O Si O Si O O O O Si O O O O O Si O O O O Hf O O O O Hf O O Hf O Hf Hf O O O O O Hf O Hf O Hf O Hf Hf Hf O Hf O Hf O Hf O Hf O O Hf O O Hf O Hf O O O O O O Hf Hf Hf Hf O O O O Hf O O O O O O O O O Hf O O Nd O O O O Nd O Nd Nd Mo Mo O Nd O O O O O O O O Nd O", "tags": "11010110011110111000000011111010111100011100100100101001100110111001000112222112122212121111211211121212221122211211221112111221122222221111221211111111111111111111111", "positions_angstrom": [[9.187, 3.316, 14.137], [6.192, 2.207, 12.461], [9.562, 9.841, 6.615], [10.106, 4.43, 11.073], [8.583, 8.67, 6.006], [8.257, 9.648, 16.291], [1.267, 2.223, 12.095], [3.155, 3.699, 8.17], [9.185, 4.072, 5.91], [3.599, 5.432, 11.614], [2.396, 0.257, 10.235], [0.298, 9.565, 12.032], [7.703, 7.668, 9.788], [2.905, 9.26, 7.902], [3.778, 8.454, 10.097], [2.104, 4.828, 11.975], [2.522, 9.277, 9.509], [1.441, 1.63, 7.605], [7.373, 2.01, 6.089], [2.531, 6.176, 7.62], [7.741, 3.559, 6.541], [5.068, 5.57, 7.899], [2.299, 7.861, 5.679], [6.284, 1.317, 8.361], [2.545, 1.196, 11.56], [1.42, 3.118, 9.903], [8.894, 8.688, 10.276], [4.743, 4.402, 12.191], [5.058, 9.381, 12.204], [8.574, 0.166, 7.631], [4.866, 8.143, 11.249], [7.752, 3.458, 8.196], [5.008, 5.382, 17.019], [6.984, 2.477, 9.276], [5.148, 2.983, 11.491], [7.689, 1.574, 12.102], [7.122, 0.737, 7.104], [2.515, 6.272, 6.002], [0.587, 4.054, 7.625], [2.72, 0.394, 12.938], [3.802, 2.161, 11.255], [3.572, 5.534, 10.017], [2.121, 0.061, 5.701], [1.067, 1.28, 6.036], [9.198, 5.768, 11.284], [4.037, 5.784, 5.525], [10.129, 0.573, 5.702], [1.106, 8.508, 9.785], [3.575, 5.255, 8.454], [0.416, 9.106, 7.126], [7.741, 3.686, 14.848], [7.108, 8.424, 6.705], [8.183, 5.819, 12.524], [5.492, 5.781, 6.339], [1.964, 9.177, 6.576], [7.834, 1.728, 10.467], [4.164, 6.873, 12.131], [1.657, 3.068, 8.342], [7.347, 8.009, 8.265], [1.029, 3.71, 11.356], [8.388, 6.184, 9.936], [6.373, 9.893, 6.546], [2.224, 9.417, 15.244], [0.466, 5.04, 16.209], [10.406, 8.536, 10.903], [0.985, 2.749, 5.327], [1.237, 5.369, 5.454], [5.845, 3.316, 10.068], [6.233, 7.219, 6.073], [6.572, 4.59, 6.013], [0.334, 4.105, 6.024], [6.312, 7.691, 10.632], [2.265, 6.728, 14.828], [2.274, 6.737, 22.446], [0.511, 1.804, 24.261], [4.023, 5.624, 22.732], [5.768, 4.217, 22.246], [7.882, 0.118, 12.801], [0.765, 7.946, 20.609], [7.527, -1.003, 24.197], [4.928, 7.911, 18.318], [4.019, 1.808, 24.259], [0.517, -1.005, 24.203], [4.016, 0.373, 22.734], [0.145, 7.89, 16.249], [0.523, 5.621, 22.739], [9.311, 1.028, 19.977], [7.514, 1.806, 24.256], [2.13, 4.064, 19.122], [9.271, 4.62, 18.059], [0.779, 0.508, 20.621], [1.183, 6.538, 18.059], [9.265, 2.956, 23.834], [5.338, 4.194, 18.086], [5.452, 3.98, 20.082], [2.261, -1.04, 22.249], [9.347, 7.751, 20.39], [6.054, 9.165, 19.204], [2.591, 0.18, 16.859], [2.265, 2.956, 23.834], [2.094, 9.336, 20.1], [5.766, 1.488, 22.439], [2.134, 5.956, 19.688], [4.015, 4.247, 24.2], [0.513, 0.37, 22.732], [4.029, 7.056, 24.26], [9.073, 4.377, 20.087], [10.426, 2.787, 19.931], [5.768, 2.957, 23.828], [7.522, 7.056, 24.258], [5.773, 6.74, 22.437], [2.215, 7.595, 16.498], [7.942, 6.044, 20.573], [9.266, 4.216, 22.253], [2.178, 2.379, 20.116], [1.486, 9.321, 18.146], [9.276, 8.209, 23.83], [9.276, 6.738, 22.445], [3.701, 0.088, 20.505], [7.425, 3.3, 20.088], [0.295, 5.543, 20.613], [0.527, 7.053, 24.266], [3.963, 8.976, 16.992], [5.643, 0.48, 19.838], [9.927, 9.589, 17.437], [7.518, 0.372, 22.728], [5.776, 8.206, 23.829], [5.695, 1.332, 18.159], [10.013, 2.268, 15.075], [5.77, -1.036, 22.246], [7.514, 4.249, 24.206], [7.522, 5.623, 22.733], [4.019, -1.003, 24.202], [2.264, 1.484, 22.449], [9.271, -1.037, 22.242], [2.259, 4.212, 22.25], [0.63, 0.468, 16.374], [6.582, 8.238, 14.371], [4.107, 5.454, 20.579], [6.082, 6.618, 17.213], [0.517, 4.245, 24.211], [2.274, 8.206, 23.834], [7.486, 0.596, 20.666], [9.265, 1.491, 22.44], [0.261, 2.774, 17.247], [8.684, 6.33, 15.714], [9.316, 1.129, 18.044], [8.864, 2.496, 12.736], [2.138, 1.557, 18.34], [4.35, 9.856, 14.243], [3.652, 6.206, 17.463], [5.811, 2.353, 16.162], [0.175, 6.688, 13.991], [9.845, 6.128, 17.058], [7.713, 9.595, 14.514], [3.817, 1.257, 15.735], [6.829, 5.757, 14.308], [10.154, 4.537, 13.763], [6.454, 0.428, 14.936], [3.333, 7.807, 19.579], [9.353, 8.964, 14.11], [9.347, 9.545, 19.441], [9.238, 7.338, 18.42], [10.337, 6.981, 11.574], [5.136, 4.68, 15.576], [0.556, 0.315, 13.888], [4.243, 2.512, 20.348]]}, "notes_on_the_results": {"known_limit": "Where our DFT code holds a lanthanide's 4f shell in the core, it uses pslibrary's PAW files with an added f projector. That projector was set by agreement with VASP, so a repeat in VASP isn't wholly independent. "}, "run_times": ["melt and quench of 2 cells with the learned potential PET-MAD, 64 runs (167 atoms): 3,159 to 6,174 s each on 4 vCPUs (AMD EPYC).", "r²SCAN relaxation in our DFT code, 128 runs (167 atoms): 173 to 892 s each on 16 vCPUs (AMD EPYC, Intel Xeon).", "HSE06 single point in our DFT code, 4 runs (167 atoms): 528 to 905 s each on 16 vCPUs (AMD EPYC)."]}